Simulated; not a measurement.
{"formula": "Bi12PtCl12", "space_group": "P1", "property": "orbital make-up of the electronic states", "method": {"name": "r²SCAN+rVV10, with Löwdin's projections of the states", "program": "our DFT code", "known_error": "In our tests on 61 crystals, our DFT code and VASP agreed within 0.05 eV on a centre and 1 point on a share nine times in ten, but another choice of orbitals often changes a share by 10 to 60% of itself, and typically moves a centre by 0.1 eV, or by 0.3 for an early metal's d and 0.7 for a metal's p."}, "notes": ["Our DFT code projects the states on free atoms' orbitals, made orthogonal by Löwdin's method, and our own script averages over energy, so counts and shares are approximate.", "A shell's centre is the mean energy of the middle 80% of its filled states, over all its element's atoms, and its marks are the means around their 10% and 90% points. Its count includes its share of the bonds, so a formally empty shell has one too.", "Energies are from the valence-band top, and states are counted down to −12 eV, or −17 for Bi 6s, Bi 6p and Cl 3p. A shell may have gaps between its marks, so its centre is a mean and needn't be a level. Weight in a distant band can pull a mark far out, and the centre too.", "The shares of the highest filled and the lowest empty state are means over any states that are degenerate with them. Those within 0.3 eV can differ, since a flatter band nearby can outweigh that state.", "The rest of the states lies in shells that aren't named, such as most elements' outer s, or in no orbital, as between the atoms. Most metals' empty p shells aren't projected on, so their neighbours' counts and shares take in part of that weight.", "These states are calculated without spin–orbit coupling, which would split Bi 6p and Pt 5d.", "The remaining notes are on the crystal's structure and ground state.", "Without spin–orbit coupling, the gap in r²SCAN+rVV10 of a compound of Pb, Bi or Po can be far wider than the real one, as it is in PbTe and Bi₂Te₃.", "With spin–orbit coupling a gap in r²SCAN+rVV10 is usually too narrow, so it needn't be nearer the real one than the gap without."], "caution": "The crystal's structure or ground state is in some doubt; see the notes after the results.", "values": {"filled_shells": {"Bi 6s": {"electrons_per_atom": 1.9, "centre_eV": -10.38, "lower_mark_eV": -12.4, "upper_mark_eV": -5.4}, "Bi 6p": {"electrons_per_atom": 2.6, "centre_eV": null, "lower_mark_eV": null, "upper_mark_eV": -0.5}, "Pt 5d": {"electrons_per_atom": 8.9, "centre_eV": -3.58, "lower_mark_eV": -5.2, "upper_mark_eV": -2.8}, "Cl 3p": {"electrons_per_atom": 5.5, "centre_eV": -3.73, "lower_mark_eV": -5.2, "upper_mark_eV": -2.5}}, "shares_within_0.3_eV_of_the_valence_band_top_percent": {"Bi 6p": 92, "Cl 3p": 5, "Bi 6s": 1, "the rest": 2}, "shares_within_0.3_eV_of_the_conduction_band_bottom_percent": {"Bi 6p": 91, "Cl 3p": 4, "the rest": 4}, "shares_of_the_highest_filled_state_percent": {"Bi 6p": 91, "Cl 3p": 6, "Bi 6s": 1, "the rest": 2}, "shares_of_the_lowest_empty_state_percent": {"Bi 6p": 91, "Cl 3p": 4, "the rest": 4}}, "structure": {"cell": {"a": 9.016, "b": 9.128, "c": 9.172, "alpha": 89.19, "beta": 90.23, "gamma": 86.82}, "sites": [["Bi", "1a", 0, 0, 0], ["Bi", "1a", -0.0237, 0.2396, 0.7876], ["Bi", "1a", 0.1363, 0.5512, 0.2913], ["Bi", "1a", 0.1528, 0.942, 0.7045], ["Bi", "1a", 0.3907, 0.2096, 0.2078], ["Bi", "1a", 0.383, 0.5461, 0.9478], ["Bi", "1a", 0.48, 0.4512, 0.531], ["Bi", "1a", 0.4759, 0.7919, 0.2765], ["Bi", "1a", 0.7185, 0.0057, 0.8157], ["Bi", "1a", 0.7286, 0.4552, 0.184], ["Bi", "1a", 0.8783, 0.7596, 0.644], ["Bi", "1a", 0.8784, 0.0493, 0.508], ["Pt", "1a", 0.4325, 0.5013, 0.2393], ["Cl", "1a", 0.0934, 0.2548, 0.2825], ["Cl", "1a", 0.0801, 0.5757, 0.9908], ["Cl", "1a", 0.1791, 0.5073, 0.5909], ["Cl", "1a", 0.1738, 0.8532, 0.3223], ["Cl", "1a", 0.3507, 0.2536, 0.9007], ["Cl", "1a", 0.4183, 0.8525, 0.9839], ["Cl", "1a", 0.4563, 0.1485, 0.4975], ["Cl", "1a", 0.506, 0.7485, 0.582], ["Cl", "1a", 0.693, 0.1492, 0.1707], ["Cl", "1a", 0.6882, 0.4821, 0.8847], ["Cl", "1a", 0.7843, 0.43, 0.4843], ["Cl", "1a", 0.7734, 0.7498, 0.2035]], "relaxed_in": "r²SCAN+rVV10", "starting_structure": "a calculated one from the Materials Project"}, "ground_state": {"method": "r²SCAN+rVV10", "program": "our DFT code", "energy_above_hull_meV_per_atom": 23, "magnetic_order": "none"}, "notes_on_the_results": {"notes": ["Part of Bi 6p lies far down, among the s bands, which pull its lower mark down to −8.6 eV, and can pull its centre too, which comes out at −2.72 eV, so neither is given as a value.", "The remaining notes are on the crystal's structure and ground state.", "The crystal's relaxation moved far from the starting structure.", "The ground state's band edges weren't searched for again with spin–orbit coupling, so its gap with that may be too wide."]}, "run_times": {"this_property": ["Our DFT code, r²SCAN+rVV10 single point with density of states (25 atoms, 3×3×3 k-mesh, 6×6×6 k-mesh for the density of states): 6.5 min on 16 vCPUs (Intel Xeon)."]}}